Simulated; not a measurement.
{"series": "Core levels after adsorption of IMe on hydroxylated amorphous oxides", "what_changes": "the oxide", "about": "These values are gathered from the members' own records, and the series may have further members that aren't given here. A pair of members is compared in the methods that have both. The methods disagree on it if two put it in opposite orders, each by more than any stated margin, and it's otherwise too close to tell if one is within that margin. Signs are counted likewise. A percentage is null where the mean size is within the margin. Agreement between methods doesn't show that they're right.", "quantities": [{"quantity": "C 1s binding energy from the clean face's vacuum level, in eV", "methods_and_checks": ["Plane-wave PAW DFT in VASP 6.6.1, as the difference of total energies with and without a core hole, corrected on a surface for the hole's periodic images. Each functional takes the same structure, which r²SCAN+rVV10 in our DFT code relaxed, mostly from a learned potential's proposal. Each element's binding energies are tied to one measured line, so the functionals' agreement on their size shows little, and it's their changes between members that test them. The runs have a frozen core, and on our test molecules r²SCAN's 2p shifts of Al, Si, P and S were on average 6 to 7% larger than all-electron PySCF's, by up to 0.6 eV, and some metals' were off by as large a share or more. A small shift whose initial- and final-state parts nearly cancel can be off by a larger one. A member with unlike atoms of an element gives the sort that its note names. Unless the quantity names an element, that atom can be of another element from one member to the next, as the one that binds comes first. Outside metals each face has its own zero, its vacuum level, so a change of binding energy between faces includes that of their potentials, and spectra wouldn't show it as it stands. Members can differ in their site and coverage, and their own records have the known errors."], "members": [{"member": "amorphous Al₂O₃ with 7.2 OH per nm²", "note": "1s of C in IMe, bonded to 2 N, and to Al of the surface", "r²SCAN": 291.32, "HSE06": 291.54, "PBEsol": 291.36}, {"member": "amorphous SiO₂ with 4.1 OH per nm²", "note": "1s of C in IMe, bonded to 2 N, and to Si of the surface; its sort is unchecked against measurements", "r²SCAN": 292.12, "HSE06": 292.34, "PBEsol": 292.18}, {"member": "amorphous HfO₂ with 6.7 OH per nm²", "note": "1s of C in IMe, bonded to 2 N, and to Hf of the surface; its sort is unchecked against measurements", "r²SCAN": 290.24, "HSE06": 290.47, "PBEsol": 290.29}], "agreement": {"margin": 0.1, "all methods": {"on_each_member's_sign": {"agree": 3, "disagree": 0}, "on_each_pair's_order": {"agree": 3, "disagree": 0}}, "HSE06 against r²SCAN": {"on_each_member's_sign": {"agree": 3, "disagree": 0}, "on_each_pair's_order": {"agree": 3, "disagree": 0}, "mean_difference": 0.223, "mean_absolute_difference_as_percent_of_the_mean_size": 0.1, "mean_absolute_difference_in_changes_between_members_as_percent_of_their_mean_size": 0.5}, "PBEsol against r²SCAN": {"on_each_member's_sign": {"agree": 3, "disagree": 0}, "on_each_pair's_order": {"agree": 3, "disagree": 0}, "mean_difference": 0.05, "mean_absolute_difference_as_percent_of_the_mean_size": 0.0, "mean_absolute_difference_in_changes_between_members_as_percent_of_their_mean_size": 1.1}}}, {"quantity": "shift from free IMe's C bonded to 2 N, in eV", "methods_and_checks": ["Plane-wave PAW DFT in VASP 6.6.1, as the difference of total energies with and without a core hole, corrected on a surface for the hole's periodic images. Each functional takes the same structure, which r²SCAN+rVV10 in our DFT code relaxed, mostly from a learned potential's proposal. Each element's binding energies are tied to one measured line, so the functionals' agreement on their size shows little, and it's their changes between members that test them. The runs have a frozen core, and on our test molecules r²SCAN's 2p shifts of Al, Si, P and S were on average 6 to 7% larger than all-electron PySCF's, by up to 0.6 eV, and some metals' were off by as large a share or more. A small shift whose initial- and final-state parts nearly cancel can be off by a larger one. A member with unlike atoms of an element gives the sort that its note names. Unless the quantity names an element, that atom can be of another element from one member to the next, as the one that binds comes first. Outside metals each face has its own zero, its vacuum level, so a change of binding energy between faces includes that of their potentials, and spectra wouldn't show it as it stands. Members can differ in their site and coverage, and their own records have the known errors."], "members": [{"member": "amorphous Al₂O₃ with 7.2 OH per nm²", "note": "1s of C in IMe, bonded to 2 N, and to Al of the surface; counted from free IMe's C bonded to 2 N", "r²SCAN": 1.27, "HSE06": 1.3, "PBEsol": 1.18}, {"member": "amorphous SiO₂ with 4.1 OH per nm²", "note": "1s of C in IMe, bonded to 2 N, and to Si of the surface; counted from free IMe's C bonded to 2 N; its sort is unchecked against measurements", "r²SCAN": 2.07, "HSE06": 2.1, "PBEsol": 1.99}, {"member": "amorphous HfO₂ with 6.7 OH per nm²", "note": "1s of C in IMe, bonded to 2 N, and to Hf of the surface; counted from free IMe's C bonded to 2 N; its sort is unchecked against measurements", "r²SCAN": 0.19, "HSE06": 0.22, "PBEsol": 0.11}], "agreement": {"margin": 0.1, "all methods": {"on_each_member's_sign": {"agree": 3, "disagree": 0}, "on_each_pair's_order": {"agree": 3, "disagree": 0}}, "HSE06 against r²SCAN": {"on_each_member's_sign": {"agree": 3, "disagree": 0}, "on_each_pair's_order": {"agree": 3, "disagree": 0}, "mean_difference": 0.03, "mean_absolute_difference_as_percent_of_the_mean_size": 2.5, "mean_absolute_difference_in_changes_between_members_as_percent_of_their_mean_size": 0.0}, "PBEsol against r²SCAN": {"on_each_member's_sign": {"agree": 3, "disagree": 0}, "on_each_pair's_order": {"agree": 3, "disagree": 0}, "mean_difference": -0.0833, "mean_absolute_difference_as_percent_of_the_mean_size": 7.1, "mean_absolute_difference_in_changes_between_members_as_percent_of_their_mean_size": 0.5}}}, {"quantity": "N 1s binding energy from the clean face's vacuum level, in eV", "methods_and_checks": ["Plane-wave PAW DFT in VASP 6.6.1, as the difference of total energies with and without a core hole, corrected on a surface for the hole's periodic images. Each functional takes the same structure, which r²SCAN+rVV10 in our DFT code relaxed, mostly from a learned potential's proposal. Each element's binding energies are tied to one measured line, so the functionals' agreement on their size shows little, and it's their changes between members that test them. The runs have a frozen core, and on our test molecules r²SCAN's 2p shifts of Al, Si, P and S were on average 6 to 7% larger than all-electron PySCF's, by up to 0.6 eV, and some metals' were off by as large a share or more. A small shift whose initial- and final-state parts nearly cancel can be off by a larger one. A member with unlike atoms of an element gives the sort that its note names. Unless the quantity names an element, that atom can be of another element from one member to the next, as the one that binds comes first. Outside metals each face has its own zero, its vacuum level, so a change of binding energy between faces includes that of their potentials, and spectra wouldn't show it as it stands. Members can differ in their site and coverage, and their own records have the known errors."], "members": [{"member": "amorphous Al₂O₃ with 7.2 OH per nm²", "note": "1s of N in IMe, bonded to 3 C", "r²SCAN": 406.71, "HSE06": 406.78, "PBEsol": 406.75}, {"member": "amorphous SiO₂ with 4.1 OH per nm²", "note": "1s of N in IMe, bonded to 3 C; its sort is unchecked against measurements", "r²SCAN": 407.21, "HSE06": 407.28, "PBEsol": 407.27}, {"member": "amorphous HfO₂ with 6.7 OH per nm²", "note": "1s of N in IMe, bonded to 3 C; its sort is unchecked against measurements", "r²SCAN": 405.68, "HSE06": 405.75, "PBEsol": 405.74}], "agreement": {"margin": 0.1, "all methods": {"on_each_member's_sign": {"agree": 3, "disagree": 0}, "on_each_pair's_order": {"agree": 3, "disagree": 0}}, "HSE06 against r²SCAN": {"on_each_member's_sign": {"agree": 3, "disagree": 0}, "on_each_pair's_order": {"agree": 3, "disagree": 0}, "mean_difference": 0.07, "mean_absolute_difference_as_percent_of_the_mean_size": 0.0, "mean_absolute_difference_in_changes_between_members_as_percent_of_their_mean_size": 0.0}, "PBEsol against r²SCAN": {"on_each_member's_sign": {"agree": 3, "disagree": 0}, "on_each_pair's_order": {"agree": 3, "disagree": 0}, "mean_difference": 0.0533, "mean_absolute_difference_as_percent_of_the_mean_size": 0.0, "mean_absolute_difference_in_changes_between_members_as_percent_of_their_mean_size": 1.3}}}, {"quantity": "shift from free IMe's N bonded to 3 C, in eV", "methods_and_checks": ["Plane-wave PAW DFT in VASP 6.6.1, as the difference of total energies with and without a core hole, corrected on a surface for the hole's periodic images. Each functional takes the same structure, which r²SCAN+rVV10 in our DFT code relaxed, mostly from a learned potential's proposal. Each element's binding energies are tied to one measured line, so the functionals' agreement on their size shows little, and it's their changes between members that test them. The runs have a frozen core, and on our test molecules r²SCAN's 2p shifts of Al, Si, P and S were on average 6 to 7% larger than all-electron PySCF's, by up to 0.6 eV, and some metals' were off by as large a share or more. A small shift whose initial- and final-state parts nearly cancel can be off by a larger one. A member with unlike atoms of an element gives the sort that its note names. Unless the quantity names an element, that atom can be of another element from one member to the next, as the one that binds comes first. Outside metals each face has its own zero, its vacuum level, so a change of binding energy between faces includes that of their potentials, and spectra wouldn't show it as it stands. Members can differ in their site and coverage, and their own records have the known errors."], "members": [{"member": "amorphous Al₂O₃ with 7.2 OH per nm²", "note": "1s of N in IMe, bonded to 3 C; counted from free IMe's N bonded to 3 C", "r²SCAN": 0.9, "HSE06": 0.93, "PBEsol": 0.79}, {"member": "amorphous SiO₂ with 4.1 OH per nm²", "note": "1s of N in IMe, bonded to 3 C; counted from free IMe's N bonded to 3 C; its sort is unchecked against measurements", "r²SCAN": 1.4, "HSE06": 1.44, "PBEsol": 1.31}, {"member": "amorphous HfO₂ with 6.7 OH per nm²", "note": "1s of N in IMe, bonded to 3 C; counted from free IMe's N bonded to 3 C; its sort is unchecked against measurements", "r²SCAN": -0.13, "HSE06": -0.09, "PBEsol": -0.23}], "agreement": {"margin": 0.1, "all methods": {"on_each_member's_sign": {"agree": 2, "disagree": 0, "too_close_to_tell": 1}, "on_each_pair's_order": {"agree": 3, "disagree": 0}}, "HSE06 against r²SCAN": {"on_each_member's_sign": {"agree": 2, "disagree": 0, "too_close_to_tell": 1}, "on_each_pair's_order": {"agree": 3, "disagree": 0}, "mean_difference": 0.0367, "mean_absolute_difference_as_percent_of_the_mean_size": 4.5, "mean_absolute_difference_in_changes_between_members_as_percent_of_their_mean_size": 0.7}, "PBEsol against r²SCAN": {"on_each_member's_sign": {"agree": 3, "disagree": 0}, "on_each_pair's_order": {"agree": 3, "disagree": 0}, "mean_difference": -0.1, "mean_absolute_difference_as_percent_of_the_mean_size": 12.3, "mean_absolute_difference_in_changes_between_members_as_percent_of_their_mean_size": 1.3}}}, {"quantity": "shift from free IMe's C bonded to 3 H and N, in eV", "methods_and_checks": ["Plane-wave PAW DFT in VASP 6.6.1, as the difference of total energies with and without a core hole, corrected on a surface for the hole's periodic images. Each functional takes the same structure, which r²SCAN+rVV10 in our DFT code relaxed, mostly from a learned potential's proposal. Each element's binding energies are tied to one measured line, so the functionals' agreement on their size shows little, and it's their changes between members that test them. The runs have a frozen core, and on our test molecules r²SCAN's 2p shifts of Al, Si, P and S were on average 6 to 7% larger than all-electron PySCF's, by up to 0.6 eV, and some metals' were off by as large a share or more. A small shift whose initial- and final-state parts nearly cancel can be off by a larger one. A member with unlike atoms of an element gives the sort that its note names. Unless the quantity names an element, that atom can be of another element from one member to the next, as the one that binds comes first. Outside metals each face has its own zero, its vacuum level, so a change of binding energy between faces includes that of their potentials, and spectra wouldn't show it as it stands. Members can differ in their site and coverage, and their own records have the known errors."], "members": [{"member": "amorphous Al₂O₃ with 7.2 OH per nm²", "note": "1s of C in IMe, bonded to 3 H and N; counted from free IMe's C bonded to 3 H and N", "r²SCAN": -0.01, "HSE06": 0.02, "PBEsol": -0.1}, {"member": "amorphous SiO₂ with 4.1 OH per nm²", "note": "1s of C in IMe, bonded to 3 H and N; counted from free IMe's C bonded to 3 H and N; its sort is unchecked against measurements", "r²SCAN": 0.48, "HSE06": 0.51, "PBEsol": 0.42}, {"member": "amorphous HfO₂ with 6.7 OH per nm²", "note": "1s of C in IMe, bonded to 3 H and N; counted from free IMe's C bonded to 3 H and N; its sort is unchecked against measurements", "r²SCAN": -0.78, "HSE06": -0.74, "PBEsol": -0.86}], "agreement": {"margin": 0.1, "all methods": {"on_each_member's_sign": {"agree": 2, "disagree": 0, "too_close_to_tell": 1}, "on_each_pair's_order": {"agree": 3, "disagree": 0}}, "HSE06 against r²SCAN": {"on_each_member's_sign": {"agree": 2, "disagree": 0, "too_close_to_tell": 1}, "on_each_pair's_order": {"agree": 3, "disagree": 0}, "mean_difference": 0.0333, "mean_absolute_difference_as_percent_of_the_mean_size": 7.9, "mean_absolute_difference_in_changes_between_members_as_percent_of_their_mean_size": 0.8}, "PBEsol against r²SCAN": {"on_each_member's_sign": {"agree": 2, "disagree": 0, "too_close_to_tell": 1}, "on_each_pair's_order": {"agree": 3, "disagree": 0}, "mean_difference": -0.0767, "mean_absolute_difference_as_percent_of_the_mean_size": 18.1, "mean_absolute_difference_in_changes_between_members_as_percent_of_their_mean_size": 2.4}}}, {"quantity": "shift from free IMe's C bonded to H, C and N, in eV", "methods_and_checks": ["Plane-wave PAW DFT in VASP 6.6.1, as the difference of total energies with and without a core hole, corrected on a surface for the hole's periodic images. Each functional takes the same structure, which r²SCAN+rVV10 in our DFT code relaxed, mostly from a learned potential's proposal. Each element's binding energies are tied to one measured line, so the functionals' agreement on their size shows little, and it's their changes between members that test them. The runs have a frozen core, and on our test molecules r²SCAN's 2p shifts of Al, Si, P and S were on average 6 to 7% larger than all-electron PySCF's, by up to 0.6 eV, and some metals' were off by as large a share or more. A small shift whose initial- and final-state parts nearly cancel can be off by a larger one. A member with unlike atoms of an element gives the sort that its note names. Unless the quantity names an element, that atom can be of another element from one member to the next, as the one that binds comes first. Outside metals each face has its own zero, its vacuum level, so a change of binding energy between faces includes that of their potentials, and spectra wouldn't show it as it stands. Members can differ in their site and coverage, and their own records have the known errors."], "members": [{"member": "amorphous Al₂O₃ with 7.2 OH per nm²", "note": "1s of C in IMe, bonded to H, C and N; counted from free IMe's C bonded to H, C and N", "r²SCAN": 0.76, "HSE06": 0.8, "PBEsol": 0.67}, {"member": "amorphous SiO₂ with 4.1 OH per nm²", "note": "1s of C in IMe, bonded to H, C and N; counted from free IMe's C bonded to H, C and N; its sort is unchecked against measurements", "r²SCAN": 1.2, "HSE06": 1.24, "PBEsol": 1.14}, {"member": "amorphous HfO₂ with 6.7 OH per nm²", "note": "1s of C in IMe, bonded to H, C and N; counted from free IMe's C bonded to H, C and N; its sort is unchecked against measurements", "r²SCAN": -0.14, "HSE06": -0.11, "PBEsol": -0.22}], "agreement": {"margin": 0.1, "all methods": {"on_each_member's_sign": {"agree": 3, "disagree": 0}, "on_each_pair's_order": {"agree": 3, "disagree": 0}}, "HSE06 against r²SCAN": {"on_each_member's_sign": {"agree": 3, "disagree": 0}, "on_each_pair's_order": {"agree": 3, "disagree": 0}, "mean_difference": 0.0367, "mean_absolute_difference_as_percent_of_the_mean_size": 5.2, "mean_absolute_difference_in_changes_between_members_as_percent_of_their_mean_size": 0.7}, "PBEsol against r²SCAN": {"on_each_member's_sign": {"agree": 3, "disagree": 0}, "on_each_pair's_order": {"agree": 3, "disagree": 0}, "mean_difference": -0.0767, "mean_absolute_difference_as_percent_of_the_mean_size": 11.0, "mean_absolute_difference_in_changes_between_members_as_percent_of_their_mean_size": 2.2}}}, {"quantity": "shift from the substrate's own line, of a surface atom that the species has changed, in eV", "methods_and_checks": ["Plane-wave PAW DFT in VASP 6.6.1, as the difference of total energies with and without a core hole, corrected on a surface for the hole's periodic images. Each functional takes the same structure, which r²SCAN+rVV10 in our DFT code relaxed, mostly from a learned potential's proposal. Each element's binding energies are tied to one measured line, so the functionals' agreement on their size shows little, and it's their changes between members that test them. The runs have a frozen core, and on our test molecules r²SCAN's 2p shifts of Al, Si, P and S were on average 6 to 7% larger than all-electron PySCF's, by up to 0.6 eV, and some metals' were off by as large a share or more. A small shift whose initial- and final-state parts nearly cancel can be off by a larger one. A member with unlike atoms of an element gives the sort that its note names. Unless the quantity names an element, that atom can be of another element from one member to the next, as the one that binds comes first. Outside metals each face has its own zero, its vacuum level, so a change of binding energy between faces includes that of their potentials, and spectra wouldn't show it as it stands. Members can differ in their site and coverage, and their own records have the known errors."], "members": [{"member": "amorphous Al₂O₃ with 7.2 OH per nm²", "note": "2p3/2 of surface Al bonded to 4 O, and to C of the species", "r²SCAN": 0.38, "HSE06": 0.41, "PBEsol": 0.36}, {"member": "amorphous SiO₂ with 4.1 OH per nm²", "note": "2p3/2 of surface Si bonded to 4 O, and to C of the species; its sort is unchecked against measurements", "r²SCAN": -0.42, "HSE06": -0.41, "PBEsol": -0.38}, {"member": "amorphous HfO₂ with 6.7 OH per nm²", "note": "4f7/2 of surface Hf bonded to 6 O, and to C of the species; its sort is unchecked against measurements", "r²SCAN": 0.14, "HSE06": 0.15, "PBEsol": 0.11}], "agreement": {"margin": 0.1, "all methods": {"on_each_member's_sign": {"agree": 3, "disagree": 0}, "on_each_pair's_order": {"agree": 3, "disagree": 0}}, "HSE06 against r²SCAN": {"on_each_member's_sign": {"agree": 3, "disagree": 0}, "on_each_pair's_order": {"agree": 3, "disagree": 0}, "mean_difference": 0.0167, "mean_absolute_difference_as_percent_of_the_mean_size": 5.3, "mean_absolute_difference_in_changes_between_members_as_percent_of_their_mean_size": 2.5}, "PBEsol against r²SCAN": {"on_each_member's_sign": {"agree": 3, "disagree": 0}, "on_each_pair's_order": {"agree": 3, "disagree": 0}, "mean_difference": -0.00333, "mean_absolute_difference_as_percent_of_the_mean_size": 9.6, "mean_absolute_difference_in_changes_between_members_as_percent_of_their_mean_size": 8.7}}}]}